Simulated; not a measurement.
{"formula": "Sr5YIn6", "space_group": "Immm", "property": "orbital make-up of the electronic states", "method": {"name": "r²SCAN, with Löwdin's projections of the states", "program": "our DFT code", "known_error": "In our tests on 61 crystals, our DFT code and VASP agreed within 0.05 eV on a centre and 1 point on a share nine times in ten, but another choice of orbitals often changes a share by 10 to 60% of itself, and typically moves a centre by 0.1 eV, or by 0.3 for an early metal's d and 0.7 for a metal's p."}, "notes": ["Our DFT code projects the states on free atoms' orbitals, made orthogonal by Löwdin's method, and our own script averages over energy, so counts and shares are approximate.", "A shell's centre is the mean energy of the middle 80% of its filled states, over all its element's atoms, and its marks are the means around their 10% and 90% points. Its count includes its share of the bonds, so a formally empty shell has one too.", "Energies are from the Fermi level, and states are counted down to −17 eV. A shell may have gaps between its marks, so its centre is a mean and needn't be a level. Weight in a distant band can pull a mark far out, and the centre too.", "Densities of states are of both spins, and are converged to about 5%, except beside narrow peaks and in dips. Those at the Fermi level are averaged over about 0.1 eV, so beside a steep edge they take in its tail.", "The rest of the states lies in shells that aren't named, such as most elements' outer s, or in no orbital, as between the atoms. Most metals' empty p shells aren't projected on, so their neighbours' counts and shares take in part of that weight.", "The empty d shell of Sr is projected on for the shares, and not for the counts.", "The d shells of Sr and Y are wide enough to take in part of the neighbours' states, so their weight in the filled states and at the Fermi level can be too high.", "These states are calculated without spin–orbit coupling, which would split In 5p."], "values": {"filled_shells": {"Y 4d": {"electrons_per_atom": 2.1, "centre_eV": -1.99, "lower_mark_eV": -5.3, "upper_mark_eV": -0.3}, "In 5s": {"electrons_per_atom": 1.5, "centre_eV": -5.28, "lower_mark_eV": -6.6, "upper_mark_eV": -2.7}, "In 5p": {"electrons_per_atom": 2.6, "centre_eV": -1.43, "lower_mark_eV": -3.9, "upper_mark_eV": -0.4}}, "states_at_the_fermi_level_per_eV_per_atom": 0.46, "mean_states_per_eV_per_atom_in_ranges_from_the_fermi_level": {"−1.5 to 0 eV": 0.68, "−0.3 to 0 eV": 0.46, "0 to 0.3 eV": 0.38, "0 to 1.5 eV": 0.58}, "shares_at_the_fermi_level_percent": {"In 5p": 47, "Sr 4d": 30, "Y 4d": 13, "In 5s": 5, "the rest": 4}, "states_at_the_fermi_level_per_eV_per_atom_of_its_element": {"Sr 4d": 0.34, "Y 4d": 0.7, "In 5s": 0.05, "In 5p": 0.44}}, "structure": {"cell": {"a": 5.734, "b": 7.793, "c": 17.188}, "sites": [["Sr", "2a", 0, 0, 0], ["Sr", "4i", 0, 0, 0.3169], ["Sr", "4j", 0.5, 0, 0.159], ["Y", "2d", 0.5, 0, 0.5], ["In", "4h", 0, 0.2085, 0.5], ["In", "8l", 0, 0.2793, 0.1581]], "relaxed_in": "r²SCAN", "starting_structure": "a calculated one from the Alexandria database"}, "ground_state": {"method": "r²SCAN", "program": "our DFT code", "energy_above_hull_meV_per_atom": 22, "magnetic_order": "none"}, "notes_on_the_results": {"notes": ["Within 1.5 eV of the Fermi level the density of states, per eV and atom and averaged over about 0.1 eV, is highest (1.02) at −1.45 eV. It stays above half of that from −1.78 to −0.43 eV, which reaches beyond those 1.5 eV. Within 1.5 eV of the Fermi level it is lowest (0.36) at +0.20 eV."]}, "run_times": {"this_property": ["Our DFT code, r²SCAN single point with density of states, 2 runs (12 atoms, 7×7×7 k-mesh, 12×12×12 k-mesh for the density of states): 65 to 67 s each on 16 vCPUs (AMD EPYC).", "Of these, the runs added for the analysis of the shells (methods run: r²SCAN) used 17 vCPU-minutes.", "Of these, the runs added for the analysis of the Fermi level (methods run: r²SCAN) used 18 vCPU-minutes.", "A calculation may also rest on runs that weren't added for it."]}}